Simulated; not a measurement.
{"title": "The residual resistivity of amorphous Mo48Si12N40", "composition, at.%": {"Mo": 47.9, "Si": 12.1, "N": 40.0}, "series": ["The residual resistivity of amorphous Mo–Si–N with Mo:Si about 4:1", "The residual resistivity of amorphous Mo–Si–N with about 40 at.% N"], "method": "The Kubo–Greenwood formula, summed by our own script on the levels and velocities of plane-wave PAW DFT in VASP 6.6.1, in r²SCAN, PBEsol and LDA, all on structures that PBEsol relaxed at 520 eV on 2×2×2 k-points. Each method has one self-consistent run on each cell, on 8 other inequivalent k-points, at 400 eV, with a Gaussian smearing of 0.1 eV and the PBE PAW datasets N, Si and Mo. The runs have no spin, and no moments were tried. A periodic cell conducts perfectly by itself, so each one's conductivity, as a mean over directions, was summed with an added scattering rate η of 0.1 to 0.5 eV (a Lorentzian's half width), and fitted to 1/(ρ + aη) + cη. The result is the cells' mean ρ, and the extrapolation is our own. The atoms are at rest, so it leaves out phonons, as well as grain boundaries, surfaces, spin–orbit coupling and localisation beyond the cell.", "structures found by": "Three glasses of 140 atoms in a cube were quenched on the learned potential PET-MAD-XS, which has no spin, with every mass set to 40 u. Each random packing was held at 4200 K for 4 ps, cooled to 1260 K at a fixed volume, in 20 ps, and then further at zero pressure. The learned potential PET-MAD relaxed its atoms, and PBEsol then relaxed those and its volume. That is a far faster quench than any real one, and a deposited film may be less dense, differently ordered, partly crystalline or of several phases.", "our tests": "We haven't tested the size of the glass's cell, or the speed of its quench.", "lab check": "This method missed its lab check on glasses. r²SCAN (or PBEsol, for one with moments) was off by a factor of 1.5 on average, where our limit for passing is 1.35, against the measured resistivities of 14 amorphous alloys of transition metals with Si, Al or N. It was too low for 12 of them, and sevenfold too low for the richest in Si. It also put two of Ti with Si in the wrong order, among three pairs that differ only in composition. All were of two elements, only one had N, and none had Cu, Ru, Rh, Ir, B, C, O or two transition metals.", "doubts": ["Some of these results are doubtful; see the notes after them."], "results": {"r²SCAN": {"the residual resistivity, in µΩ·cm": 245, "the same from each cell alone, µΩ·cm": [234, 249, 253], "the same from η of 0.2 to 0.6 eV, µΩ·cm": 243, "states at the Fermi level, per eV and atom": 0.43}, "PBEsol": {"the residual resistivity, in µΩ·cm": 231, "the same from each cell alone, µΩ·cm": [219, 235, 238], "the same from η of 0.2 to 0.6 eV, µΩ·cm": 229, "states at the Fermi level, per eV and atom": 0.47}, "LDA": {"the residual resistivity, in µΩ·cm": 230, "the same from each cell alone, µΩ·cm": [218, 235, 236], "the same from η of 0.2 to 0.6 eV, µΩ·cm": 228, "states at the Fermi level, per eV and atom": 0.47}}, "the methods' range, as % of their mean": 6, "each element's rough share of the states at the Fermi level within the atoms' spheres, in r²SCAN, %": {"Mo": 90, "Si": 2, "N": 8}, "the relaxed cells, in PBEsol": {"density, g/cm³": 7.42, "shortest and typical distance from an atom of the first element to the nearest of the second, Å": {"Si–Si": [2.33, 2.96], "Si–N": [1.67, 1.8], "Si–Mo": [2.36, 2.5], "N–N": [2.36, 2.66], "N–Mo": [1.81, 2.02], "Mo–Mo": [2.45, 2.68]}}, "the first cell": {"vectors, Å": [[12.028, 0.0, 0.0], [0.0, 12.028, 0.0], [0.0, 0.0, 12.028]], "atoms, Å": [["N", 5.12, 9.75, 7.8], ["N", 3.24, 7.88, 1.89], ["N", 7.52, 2.08, 9.86], ["N", 9.19, 4.34, 4.87], ["N", 5.16, 1.08, 7.51], ["N", 8.82, 10.77, 11.04], ["N", 1.32, 4.25, 0.5], ["N", 10.37, 8.63, 11.95], ["N", 5.05, 1.04, 1.71], ["N", 8.71, 9.9, 1.64], ["N", 0.28, 4.28, 5.6], ["N", 7.04, 5.25, 2.89], ["N", 7.61, 11.44, 7.01], ["N", 7.54, 2.41, 6.69], ["N", 11.73, 2.06, 1.26], ["N", 0.11, 11.59, 7.61], ["N", 0.69, 10.95, 0.82], ["N", 3.88, 8.9, 4.93], ["N", 3.47, 3.99, 3.9], ["N", 2.75, 11.44, 7.47], ["N", 7.12, 9.12, 5.59], ["N", 8.1, 11.19, 4.2], ["N", 9.66, 0.54, 8.68], ["N", 10.02, 1.18, 5.12], ["N", 5.22, 4.17, 7.69], ["N", 8.1, 7.68, 10.59], ["N", 5.62, 9.74, 11.54], ["N", 11.94, 11.41, 10.17], ["N", 2.14, 0.92, 0.31], ["N", 0.93, 1.84, 10.38], ["N", 7.58, 1.92, 3.86], ["N", 5.92, 8.61, 2.98], ["N", 8.7, 6.91, 1.36], ["N", 3.13, 11.58, 4.7], ["N", 10.83, 3.1, 9.46], ["N", 6.11, 4.19, 5.15], ["N", 7.72, 3.39, 1.07], ["N", 7.59, 5.12, 9.85], ["N", 10.66, 8.41, 2.76], ["N", 0.61, 2.08, 7.44], ["N", 9.9, 4.46, 2.13], ["N", 2.94, 11.72, 10.06], ["N", 9.87, 9.85, 6.09], ["N", 1.68, 9.58, 3.3], ["N", 4.01, 10.4, 2.29], ["N", 4.92, 1.95, 5.0], ["N", 6.13, 6.16, 0.17], ["N", 0.15, 6.09, 2.34], ["N", 7.12, 0.58, 0.07], ["N", 0.79, 8.19, 0.59], ["N", 9.07, 7.25, 5.08], ["N", 11.03, 5.89, 10.95], ["N", 9.72, 0.6, 2.42], ["N", 10.02, 0.91, 11.84], ["N", 4.0, 2.14, 10.7], ["N", 0.43, 11.95, 4.06], ["Si", 10.26, 6.38, 7.83], ["Si", 6.57, 2.49, 5.21], ["Si", 3.27, 10.09, 3.84], ["Si", 9.55, 8.41, 1.42], ["Si", 2.53, 1.23, 10.7], ["Si", 4.21, 3.62, 11.66], ["Si", 2.24, 2.54, 7.02], ["Si", 3.86, 7.36, 10.06], ["Si", 11.91, 8.61, 8.91], ["Si", 3.09, 6.67, 3.16], ["Si", 0.71, 7.62, 5.78], ["Si", 1.9, 3.99, 9.01], ["Si", 8.23, 10.45, 5.73], ["Si", 7.79, 7.71, 6.42], ["Si", 8.81, 0.68, 3.91], ["Si", 2.05, 0.69, 3.83], ["Si", 0.49, 10.25, 4.39], ["Mo", 9.53, 1.66, 7.05], ["Mo", 7.2, 10.09, 2.76], ["Mo", 0.36, 6.13, 9.31], ["Mo", 9.72, 2.61, 0.99], ["Mo", 1.72, 3.15, 4.46], ["Mo", 11.71, 1.01, 8.87], ["Mo", 1.7, 8.25, 10.75], ["Mo", 5.71, 7.93, 4.81], ["Mo", 10.81, 3.18, 4.86], ["Mo", 4.11, 3.95, 5.91], ["Mo", 11.47, 3.78, 7.67], ["Mo", 6.97, 10.86, 10.51], ["Mo", 5.12, 7.72, 7.98], ["Mo", 1.5, 5.39, 6.8], ["Mo", 2.51, 5.34, 11.06], ["Mo", 11.4, 1.42, 3.13], ["Mo", 7.83, 5.83, 4.64], ["Mo", 4.18, 6.47, 0.63], ["Mo", 0.51, 8.02, 2.6], ["Mo", 4.49, 11.55, 8.62], ["Mo", 0.09, 0.54, 11.91], ["Mo", 5.86, 1.2, 10.64], ["Mo", 4.36, 2.37, 3.03], ["Mo", 1.66, 2.16, 1.82], ["Mo", 7.05, 9.94, 8.22], ["Mo", 5.58, 5.34, 10.33], ["Mo", 5.81, 11.31, 0.98], ["Mo", 5.85, 4.39, 1.32], ["Mo", 3.69, 5.47, 8.27], ["Mo", 7.03, 3.63, 8.52], ["Mo", 7.77, 3.65, 11.18], ["Mo", 6.13, 5.75, 6.54], ["Mo", 9.57, 8.87, 7.88], ["Mo", 9.95, 10.72, 9.51], ["Mo", 9.52, 1.94, 10.28], ["Mo", 0.43, 6.15, 0.33], ["Mo", 8.34, 3.69, 3.0], ["Mo", 9.67, 4.79, 9.65], ["Mo", 4.29, 2.61, 8.61], ["Mo", 0.93, 5.69, 4.09], ["Mo", 7.74, 6.82, 8.74], ["Mo", 10.63, 8.5, 4.74], ["Mo", 11.91, 0.79, 5.98], ["Mo", 6.27, 7.85, 11.04], ["Mo", 3.7, 0.78, 6.24], ["Mo", 11.81, 4.09, 2.05], ["Mo", 2.11, 7.95, 7.95], ["Mo", 6.88, 1.76, 1.81], ["Mo", 9.7, 5.43, 0.42], ["Mo", 10.6, 5.87, 5.49], ["Mo", 3.7, 10.08, 11.0], ["Mo", 11.9, 9.9, 6.73], ["Mo", 8.77, 11.73, 0.83], ["Mo", 4.95, 8.87, 1.27], ["Mo", 10.03, 7.61, 10.32], ["Mo", 1.56, 10.68, 8.92], ["Mo", 8.89, 4.23, 6.91], ["Mo", 11.88, 9.82, 11.46], ["Mo", 2.93, 4.34, 1.91], ["Mo", 2.25, 9.57, 1.1], ["Mo", 3.5, 6.83, 5.71], ["Mo", 3.44, 9.66, 6.74], ["Mo", 6.98, 0.86, 8.21], ["Mo", 3.37, 0.15, 1.59], ["Mo", 6.82, 7.07, 2.05], ["Mo", 0.15, 3.84, 10.79], ["Mo", 5.11, 5.25, 3.68]]}, "notes_on_the_results": {"doubts": ["Its Si atoms have on average 1.7 N within 2.2 Å. So fast a quench keeps much of the melt's chemical order, and a real film may have more such bonds, and another resistivity."]}, "run_times": ["melting and quenching, on the learned potential PET-MAD-XS, 3 runs (140 atoms): 1,285 to 1,490 s each on 4 vCPUs (AMD EPYC).", "relaxations with the learned potential PET-MAD, and not DFT, 3 runs (140 atoms): 31 to 36 s each on 4 vCPUs (AMD EPYC).", "PBEsol relaxation, in VASP, 8 runs (140 atoms): 290 to 2,710 s each on 32 vCPUs (AMD EPYC, Intel Xeon).", "r²SCAN single point with optical matrix elements, in VASP, 3 runs (140 atoms): 793 to 1,231 s each on 32 vCPUs (AMD EPYC, Intel Xeon).", "PBEsol single point with optical matrix elements, in VASP, 3 runs (140 atoms): 504 to 629 s each on 32 vCPUs (Intel Xeon).", "LDA single point with optical matrix elements, in VASP, 3 runs (140 atoms): 417 to 651 s each on 32 vCPUs (AMD EPYC, Intel Xeon)."]}